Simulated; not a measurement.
{"formula": "C6H14F4N2O2Zr", "space_group": "P-1", "property": "refractive index and optical absorption", "method": {"name": "r²SCAN+rVV10 by independent particles, moved to HSE06's gap, without excitons, local fields, phonons or spin–orbit coupling", "program": "dft", "known_error": "In our tests on three crystals of molecules or rare-gas atoms the refractive index was 6 to 9% too high, partly because their relaxed cells are denser than the measured ones."}, "notes": ["The onsets rest on HSE06's gap, which is too narrow in such crystals, and leave out excitons, which lower a real edge and so take back much of that error, or reverse it. In our two tests, that gap lay 0.3 and 0.4 eV above the measured edge of absorption.", "Coordinates of k are in the reciprocal axes of the conventional cell.", "The remaining notes are on the crystal's structure and ground state.", "In a crystal of molecules, the gap in r²SCAN+rVV10 was typically 35 to 45% narrower than by G₀W₀ in our tests."], "values": {"refractive_index_at_long_wavelengths": 1.6, "electronic_permittivity": 2.54, "refractive_index_at_589_nm": 1.61, "refractive_index_at_589_nm_by_polarisation": {"at 57° from b": 1.58, "at 31° from c": 1.61, "at 43° from b": 1.65}, "birefringence_at_long_wavelengths": 0.069, "birefringence_at_589_nm": 0.078, "abbe_number": 50, "onset_of_direct_absorption_at_1_per_μm_eV": 6.17, "onset_above_band_gap_eV": 0.05, "onset_of_direct_absorption_at_10_per_μm_eV": 6.23, "direct_absorption_at_589_nm_per_μm": 0, "efficiency_of_an_ideal_solar_cell_0.5_μm_thick_by_direct_absorption_percent": 0.0}, "structure": {"cell": {"a": 8.153, "b": 8.672, "c": 9.556, "alpha": 96.1, "beta": 114.39, "gamma": 117.7}, "sites": [["N", "2i", 0.0547, 0.4051, 0.3616], ["N", "2i", 0.2521, 0.0108, 0.2342], ["H", "2i", 0.0214, 0.165, 0.408], ["H", "2i", 0.0486, 0.547, 0.2035], ["H", "2i", 0.0183, 0.7015, 0.473], ["H", "2i", 0.0155, 0.8497, 0.2858], ["H", "2i", 0.0349, 0.0896, 0.1387], ["H", "2i", 0.2226, 0.8436, 0.6877], ["H", "2i", 0.2629, 0.8617, 0.3902], ["H", "2i", 0.257, 0.0579, 0.4551], ["H", "2i", 0.2503, 0.1848, 0.0985], ["H", "2i", 0.297, 0.6192, 0.5948], ["H", "2i", 0.3019, 0.2736, 0.2988], ["H", "2i", 0.3524, 0.6484, 0.4322], ["H", "2i", 0.3687, 0.4814, 0.521], ["H", "2i", 0.3617, 1.0032, 0.0777], ["Zr", "2i", 0.4454, 0.6464, 0.0964], ["C", "2i", 0.0495, 0.7543, 0.5961], ["C", "2i", 0.0486, 0.5791, 0.779], ["C", "2i", 0.1929, 0.9403, 0.3488], ["C", "2i", 0.2073, 0.148, 0.1891], ["C", "2i", 0.282, 0.5487, 0.484], ["C", "2i", 0.3299, 0.9451, 0.1668], ["O", "2i", 0.2452, 0.6987, 0.8871], ["O", "2i", 0.3687, 0.8258, 0.2037], ["F", "2i", 0.1619, 0.4212, 0.0325], ["F", "2i", 0.3073, 0.13, 0.8897], ["F", "2i", 0.3937, 0.4959, 0.8691], ["F", "2i", 0.413, 0.3067, 0.6643]], "relaxed_in": "r²SCAN+rVV10", "starting_structure": "a measured one from the Crystallography Open Database"}, "ground_state": {"method": "r²SCAN+rVV10", "program": "dft", "energy_above_hull_meV_per_atom": 140, "magnetic_order": "none"}, "notes_on_the_results": {"notes": ["Every transition is moved up by 1.10 eV, which makes the least direct gap 6.15 eV, as in HSE06. The band gap in HSE06 is 6.12 eV, and without phonons nothing is absorbed between the two.", "The transition across r²SCAN+rVV10's least direct gap, at the zone-boundary point k = (0, 0, 0.5), is forbidden or nearly so: its Kane energy 2|p|²/m is under 0.01 eV. The first transition at that point whose mean Kane energy is 1 eV or more lies 0.59 eV higher. But absorption is strong just above that gap, so the transition across the least direct gap doesn't describe the edge.", "Some polarisation reaches 1 per μm at 6.15 eV, and at 7.13 eV all of them do, a spread of 0.98 eV. The first polarisation lies at 22° from a and the last at 49° from b, 89° apart.", "Up to 13 eV, the mean ε₂, smoothed by 0.1 eV, has peaks of 3.1 at 6.5 eV and 2.4 at 9.5 eV.", "The remaining notes are on the crystal's structure and ground state.", "Its volume ends 7% smaller than in the measured structure from which it began. The calculation leaves out thermal and zero-point expansion."]}, "run_times": {"this_property": ["HSE06 single point with band energies (58 atoms, 12 k-points, bands at 9 k-points): 34 s on 16 vCPUs (Intel Xeon).", "r²SCAN+rVV10 single point with independent-particle optics (58 atoms, 48 k-points, 240 bands, k·p interpolation between the k-points): 94 s on 16 vCPUs (Intel Xeon).", "r²SCAN+rVV10 single point with independent-particle optics (58 atoms, 48 k-points, 1 k-point for the optics, 100 empty bands): 60 s on 16 vCPUs (Intel Xeon).", "Together these used 50 vCPU-minutes."]}}